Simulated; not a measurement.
{"title": "Self-diffusion of Ti in TiB₂, by Ti vacancies", "series": ["Guests in TiB₂, on the Ti site"], "method": "Plane-wave PAW DFT in our DFT code, in a neutral periodic cell of the ideal crystal, of fixed size, at 0 K, with no zero-point energy or spin–orbit coupling. The learned potential PET-OMat-S 1.0 proposed starting structures, and gives none of the values. r²SCAN relaxed them with quicker settings: a 2×2×2 k-mesh, a smearing of 0.2 eV, coarser grids, larger cores for a host's late metals, and plane waves that fade out around 390 eV. r²SCAN's energies are single points at those structures, on a 6×6×5 mesh (interpolated from a coarser one) with that cutoff at 390 eV and a search for lower electronic and magnetic states, and are extrapolated from a smearing of 0.1 eV to none. PBEsol, RPBE and optB86b-vdW gave single points on the coarse mesh, with spin only where r²SCAN has moments and with those structures stretched to each one's own lattice, and take r²SCAN's correction for the mesh. HSE06 did likewise at r²SCAN's lattice, for r²SCAN's lowest form and highest saddle alone, though a hybrid on so coarse a mesh is unreliable in a conductor.", "search": "The potential found 6 forms and tried 32 paths between them. r²SCAN then made 7 relaxations, screened the saddles that could matter by single points, and made 5 climbing-image elastic bands, from bent starts. No saddle's vibrations were calculated. The search allows one vacancy, within 5.5 Å of the guest, and at most one host atom on a wrong site, so it leaves out clusters of vacancies. This is diffusion through the perfect lattice, while in a real film grain boundaries are often much faster.", "definitions": "The guest is one marked atom of the host's. The migration barrier is the highest saddle of the lowest path found on which the guest can travel without end, over the defect's lowest form. The activation energy also has the cost of making the vacancy. A removed host atom goes to a reservoir at either of two limits. Each is where the host meets that pure element (hexagonal close-packed Ti; α-rhombohedral B) or, if that comes first, where the other element's vacancies cost nothing. Each method has its own limits, which are named as in r²SCAN. These are outer bounds, which ignore antisites, the host's other compounds and any that the guest would form. A relaxation volume is by how much the defect would swell the crystal at a fixed shape (which the bulk modulus also assumes), and directions are on the conventional cell's three axes.", "known_errors": "Against measurements, the main method's activation energies with equilibrium vacancies, taken at a pure element's chemical potential or midway between the two and not at these records' narrower limits, were 51% off on average (2.25 eV, and at worst 101% too high, for Mo in MoSi₂) for 10 cases in TiC, ZrC, NbC, NiAl, MoSi₂, TiSi₂, CoSi₂ and TiN, and 9 were too high. That misses our mark for the values. The other functionals erred alike. The cell's size and the search's limits explain a part. The rest, which wasn't tested, is probably that real samples are off stoichiometry, and diffuse by clusters of defects or along boundaries. So diffusion in a real film may be many decades faster. The barrier wasn't checked apart from the other terms. In tests, a final mesh 1.6 times as dense moved 9 barriers by 0.01 eV on average (0.4% of their size, and 0.03 eV at most), and 21 vacancies' formation energies by 0.03 eV on average (1.4% of their size, and 0.13 eV at most). Cells of twice the size moved 14 barriers by 0.09 eV on average (3.0% of their size, and 0.39 eV at most), and 12 vacancies' formation energies by 0.07 eV on average (2.3% of their size, and 0.29 eV at most). VASP in our DFT code's place moved 7 barriers by 0.01 eV on average (0.3% of their size, and 0.02 eV at most), and 4 vacancies' formation energies by 0.01 eV on average (0.3% of their size, and 0.02 eV at most). The search can miss a lower path or form. Of 53 routes that a test searched again, twice as hard and with other potentials, 4 ended with a saddle or a resting form over 0.1 eV lower, and 2 with one that much higher, by up to 23% of the barrier. ", "host": {"name": "TiB₂", "structure": "AlB₂ type", "space_group": "P6/mmm (191)", "r²SCAN lattice constants, Å": [3.025, 3.025, 3.222], "r²SCAN bulk modulus, GPa": 263, "supercell": "192 sites, at least 12.1 Å from their images", "formation energy, eV per atom": {"r²SCAN": -1.12, "PBEsol": -1.13, "RPBE": -1.04, "optB86b-vdW": -1.1}, "r²SCAN mean Bader charges, e": {"Ti": 1.54, "B": -0.77}, "r²SCAN chemical potentials, in eV from the pure elements'": {"Ti-rich": {"Ti": 0.0, "B": -1.68}, "B-rich": {"Ti": -3.36, "B": 0.0}}}, "values": {"migration barrier, eV": {"r²SCAN": 6.08, "PBEsol": 6.2, "RPBE": 5.79, "optB86b-vdW": 5.98, "HSE06": 6.3}, "vacancy's formation energy, eV": {"against pure Ti": {"r²SCAN": 5.19, "PBEsol": 5.6, "RPBE": 4.92, "optB86b-vdW": 5.27}, "Ti-rich": {"r²SCAN": 5.19, "PBEsol": 5.6, "RPBE": 4.92, "optB86b-vdW": 5.27}, "B-rich": {"r²SCAN": 1.82, "PBEsol": 2.21, "RPBE": 1.81, "optB86b-vdW": 1.98}}, "activation energy with equilibrium vacancies, eV": {"Ti-rich": {"r²SCAN": 11.27, "PBEsol": 11.8, "RPBE": 10.71, "optB86b-vdW": 11.25}, "B-rich": {"r²SCAN": 7.9, "PBEsol": 8.41, "RPBE": 7.6, "optB86b-vdW": 7.96}}, "directions": "That barrier is for travel within the (0 0 1) plane or any equivalent. A vacancy that goes further than 5.5 Å from the guest wasn't tried, and might open more directions at that barrier.", "migration barrier in all three dimensions (an upper bound), eV": {"r²SCAN": 8.68, "PBEsol": 8.74, "RPBE": 8.24, "optB86b-vdW": 8.54}, "agreement": "r²SCAN, PBEsol, RPBE and optB86b-vdW put the migration barrier from 5.79 to 6.20 eV, a spread of 7% of r²SCAN's value."}, "rates": {"about": "Each is log₁₀ of a rate in s⁻¹, as ν exp(−E/kT) with that functional's energy. ν is 8.2 THz, the frequency in a sine-shaped well of the limiting hop's r²SCAN height, length and mass. That leaves out the entropy and the number of equivalent hops, which can add two or more decades, and an error of 0.1 eV is 0.75 decades at 400 °C.", "one vacancy's passages over the highest saddle": {"100 °C": {"r²SCAN": -69.2, "PBEsol": -70.9, "RPBE": -65.3, "optB86b-vdW": -67.8}, "400 °C": {"r²SCAN": -32.6, "PBEsol": -33.5, "RPBE": -30.4, "optB86b-vdW": -31.8}, "800 °C": {"r²SCAN": -15.6, "PBEsol": -16.2, "RPBE": -14.3, "optB86b-vdW": -15.1}}}, "the lowest form, in r²SCAN": {"form": "The guest is on a site of Ti, 0.01 Å from its centre. Empty site: Ti (5.2 Å from the guest).", "guest's nearest atoms' distances, Å": {"B": [2.37, 2.37, 2.37, 2.37, 2.38, 2.38, 2.38, 2.38, 2.38, 2.38, 2.38, 2.38], "Ti": [3.02, 3.03, 3.03, 3.03, 3.03, 3.03]}, "guest's Bader charge, e": 1.54, "guest's Bader volume, Å³": 8.3, "guest's moment, μB": 0.0, "relaxation volume, Å³": -1.8, "atoms around the guest (x y z from it, Å)": "B 0.00 1.74 1.61; B 0.00 1.74 -1.61; B 1.51 -0.87 1.61; B 1.51 -0.87 -1.61; B -1.52 0.87 1.61; B -1.52 0.87 -1.61; B 0.00 -1.75 1.61; B 0.00 -1.75 -1.61; B -1.52 -0.88 1.61; B -1.52 -0.88 -1.61; B 1.52 0.88 -1.62; B 1.52 0.88 1.62; Ti 1.51 -2.62 0.00; Ti -1.52 2.62 0.00; Ti 3.03 0.01 0.00; Ti 1.53 2.62 0.00; Ti -1.52 -2.63 0.00; Ti -3.03 0.00 0.00; Ti -0.01 0.00 3.22; Ti -0.01 0.00 -3.23"}, "the highest saddle, in r²SCAN": {"on a hop in which": "the guest moves 2.99 Å", "guest's nearest atoms' distances, Å": {"B": [2.08, 2.08, 2.09, 2.09], "Ti": [2.66, 2.68]}, "guest's Bader charge, e": 1.47, "guest's Bader volume, Å³": 9.7, "guest's moment, μB": 0.0, "relaxation volume, Å³": 4.3, "atoms around the guest (x y z from it, Å)": "B 0.00 0.91 1.88; B 0.00 0.91 -1.88; B 0.00 -0.93 1.87; B 0.00 -0.93 -1.87; Ti 0.00 2.66 0.00; Ti 0.00 -2.68 0.00; B -1.49 1.70 1.60; B -1.49 1.70 -1.61; B 1.50 1.70 1.61; B 1.50 1.70 -1.61; B 1.50 -1.73 1.61; B 1.50 -1.73 -1.61; B -1.50 -1.73 1.61; B -1.50 -1.73 -1.61"}, "path": {"about": "Energies here are r²SCAN's with the quicker settings, over form A, which is the lowest with the final ones. These hops can be repeated without end, and each round advances the guest by 1.51 Å along [0 1 0] on average.", "forms": {"A": {"energy, eV": 0.0, "form": "The guest is on a site of Ti, 0.01 Å from its centre. Empty site: Ti (5.2 Å from the guest)."}, "B": {"energy, eV": 0.0, "form": "The guest is on a site of Ti, 0.02 Å from its centre. Empty site: Ti (3.0 Å from the guest)."}}, "hops": [{"from": "B", "to": "B", "in which": "the guest moves 2.99 Å", "top, eV": 6.03}, {"from": "B", "to": "B", "in which": "an atom of Ti moves 2.99 Å", "top, eV": 6.03}]}, "run_times": ["r²SCAN relaxation of the perfect supercell, in our DFT code (192 atoms): 76 s on 16 vCPUs (AMD EPYC).", "r²SCAN single points at the full cutoff, on the fine mesh with a search for lower electronic states, and on the coarse mesh, in our DFT code, 7 runs (191 to 192 atoms): 722 to 1,011 s each on 16 vCPUs (AMD EPYC, Intel Xeon).", "single points in PBEsol, RPBE, optB86b-vdW, in our DFT code, 3 runs (191 to 192 atoms): 163 to 1,210 s each on 8 vCPUs (AMD EPYC, Intel Xeon).", "relaxations of a reference crystal or molecule in each functional, in our DFT code, 6 runs (2 to 36 atoms): 6 to 49 s each on 8 vCPUs (AMD EPYC).", "a search for forms and paths with the learned potential PET-OMat-S 1.0, which only proposes structures (191 atoms): 743 s on 8 vCPUs (Intel Xeon).", "a stretch of the search for the lowest path, which is many r²SCAN relaxations and elastic bands, in our DFT code (191 atoms): 2,635 s on 16 vCPUs (AMD EPYC).", "single points in HSE06, in our DFT code (191 atoms): 45 s on one H200.", "a search for single sites' forms with the learned potential PET-OMat-S 1.0, which only proposes structures (191 atoms): 612 s on 4 vCPUs (AMD EPYC).", "r²SCAN relaxations of one site, in our DFT code (191 atoms): 74 s on 8 vCPUs (AMD EPYC)."]}